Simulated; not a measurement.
{"formula": "Mn3Co2RuAs3", "space_group": "Amm2", "property": "Mössbauer parameters", "of": {"nucleus": "99Ru"}, "method": {"name": "r²SCAN", "program": "dft", "known_error": "In our tests its isomer shifts missed 11 measured ones by 0.06 mm/s on average, of a range of 1.9."}, "notes": ["The parameters are for atoms at rest. Velocities are for the γ ray of 89.4 keV. The coupling is eQVzz, for the excited level's tabulated quadrupole moment Q of +231 mb (Stone, IAEA, INDC(NDS)-0833, 2021).", "The hyperfine field rests on the calculated magnetic order, leaves out its orbital and dipolar parts, which can be as large, and isn't given as a value. In our tests on two oxides, with parallel spins, it was 0.9 and 2.9 times the measured one.", "The isomer shift is against Ru metal, from the density at the nucleus by a straight line that is fitted to the measured shifts of 11 sites. Four of those are complex ions, which we calculated in salts of our own choice. We haven't compared this nucleus's calculated couplings with measured ones.", "The gradients are those of the magnetic state, whose order, uneven filling of the orbitals or slight distortion can give a site a gradient or an asymmetry that the structure's symmetry forbids.", "The remaining notes are on the crystal's structure and ground state.", "r²SCAN puts the magnetic metals Cr, Fe and Co too low in energy beside many of their compounds, so one that has been made can seem unstable, most of all where that element is among its competing phases.", "r²SCAN can give a metal moments that are too large, or that the real one lacks, and can choose the wrong order.", "r²SCAN's large moments on Mn made several metals' volumes over 5% too large in our tests."], "structure": {"cell": {"a": 3.654, "b": 10.644, "c": 6.345}, "sites": [["Mn", "2a", 0, 0, 0], ["Mn", "4d", 0, 0.209, 0.3759], ["Co", "4e", 0.5, 0.1241, 0.7203], ["Ru", "2b", 0.5, 0, 0.3423], ["As", "2a", 0, 0, 0.6019], ["As", "4e", 0.5, 0.1704, 0.0845]], "relaxed_in": "r²SCAN", "starting_structure": "a calculated one, made by putting other elements into a structure from the Materials Project or the Crystallography Open Database and relaxing it with the learned potential PET-OMat"}, "values": {"sites": {"Ru": {"isomer_shift_mm_per_s": -0.54, "quadrupole_coupling_mm_per_s": 0.09, "Vzz_1e21_V_per_m2": 1.17, "asymmetry": 0.31, "Vzz_axis": "along a", "contact_hyperfine_field_T": null}}}, "ground_state": {"method": "r²SCAN", "program": "dft", "energy_above_hull_meV_per_atom": 46, "magnetic_order": "ferromagnetic"}, "notes_on_the_results": {"notes": ["At Ru the calculation gives a contact hyperfine field of −34.8 T, counted as positive along the crystal's net spin moment.", "By Löwdin's projections, Ru's d orbitals hold 7.65 electrons, and dxy + dx²−y² − (dxz + dyz)/2 − dz² is −0.13, with z along the axis of Vzz. These counts move charge from anions to cations, so they compare only between sites with like neighbours, and to about 0.03 electron. A positive imbalance makes Vzz more positive, but uneven p orbitals, which aren't counted, often outweigh it."]}, "run_times": {"this_property": ["r²SCAN single point with electric field gradients, 2 runs (9 atoms, spin-polarised): 1.7 min (1,440 k-points) and 4.7 min (3,264 k-points) on 16 vCPUs (AMD EPYC).", "r²SCAN single point (9 atoms, 720 k-points, spin-polarised): 88 s on 16 vCPUs (AMD EPYC).", "Together these used 2.1 vCPU-hours."]}}